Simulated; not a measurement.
{"formula": "K4Na2Si6O15", "space_group": "C2/c", "property": "spin–orbit splittings at the band edges", "method": {"name": "r²SCAN with spin–orbit coupling", "program": "dft", "known_error": "In our tests on 11 semiconductors with no atom heavier than tellurium, r²SCAN's split-off energies were typically 5% under the measured ones (in Carrier and Wei, arXiv:cond-mat/0403409), while its gaps are usually too narrow, and its spin splittings have had only one test against measurement (Sakano et al., arXiv:1205.3005)."}, "notes": ["The bands, and so the gap, were made self-consistent with spin–orbit coupling, with no atom moved.", "The crystal has an inversion, which with time reversal keeps every level twofold, so no band's spins are split.", "Coordinates of k are in the reciprocal axes of the conventional cell.", "The remaining notes are on the crystal's structure and ground state.", "The gap in r²SCAN is typically 20 to 30% too narrow, by our tests."], "values": {"r²SCAN_gap_without_the_coupling_eV": 4.9, "r²SCAN_gap_with_the_coupling_eV": 4.9, "valence_top_at": "near k = (0, 0.5, 0)", "conduction_bottom_at": "Γ", "valence_spin_splitting_meV": 0, "valence_spin_splitting_coefficient_α_eV_Å": 0, "conduction_spin_splitting_meV": 0, "conduction_spin_splitting_coefficient_α_eV_Å": 0}, "structure": {"cell": {"a": 19.759, "b": 7.329, "c": 12.685, "beta": 117.91}, "sites": [["K", "8f", 0.0634, 0.1257, 0.1686], ["K", "8f", 0.2479, 0.3167, 0.1634], ["Na", "8f", 0.0813, 0.4121, 0.5904], ["Si", "8f", 0.0665, 0.2463, 0.887], ["Si", "8f", 0.1507, 0.1076, 0.5007], ["Si", "8f", 0.1746, 0.4531, 0.3856], ["O", "4e", 0, 0.7249, 0.25], ["O", "8f", 0.0422, 0.3157, 0.9815], ["O", "8f", 0.0867, 0.0254, 0.8961], ["O", "8f", 0.1321, 0.3089, 0.435], ["O", "8f", 0.1441, 0.1144, 0.6194], ["O", "8f", 0.1457, 0.3434, 0.9021], ["O", "8f", 0.1596, 0.4164, 0.2545], ["O", "8f", 0.234, 0.04, 0.5144]], "relaxed_in": "r²SCAN", "starting_structure": "a measured one from the Crystallography Open Database"}, "ground_state": {"method": "r²SCAN", "program": "dft", "energy_above_hull_meV_per_atom": 4, "magnetic_order": "none"}, "notes_on_the_results": {"notes": ["Without the coupling, neither edge is a threefold level that lies clear of the other bands, so no split-off energy is given."]}, "run_times": {"this_property": ["r²SCAN+SOC single point with band energies (54 atoms, 16 k-points, with a search for the band edges over many further k-points): 78 s on 16 vCPUs (AMD EPYC)."]}}